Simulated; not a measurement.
{"material": "perovskite SrTiO₃ with 2 Sc for Ti and 1 O vacancy in 8 formula units, in the lowest arrangement found, stress-free", "wanted": "its permittivity, soft modes and gap, as a capacitor's dielectric", "series": ["perovskite SrTiO₃ with 2 M for Ti and 1 O vacancy in 8 formula units, in the lowest arrangement found, stress-free: M changes", "perovskite SrTiO₃ with n times 2 Sc for Ti and 1 O vacancy, in the lowest arrangement found, stress-free: the share changes", "perovskite ATiO₃ with 2 Sc for Ti and 1 O vacancy in 8 formula units, in the lowest arrangement found, stress-free: A changes", "perovskite SrMO₃ with 2 Sc for M and 1 O vacancy in 8 formula units, in the lowest arrangement found, stress-free: M changes"], "method": "Plane-wave PAW DFT in VASP 6.6.1 (a patched build, r10), at 0 K and without spin, in a neutral periodic cell, Sr₈Ti₆Sc₂O₂₃. It has a cutoff of 600 eV, mostly the GW potentials, a correction for Pulay stress, and 8 k-points, moved a quarter of a step off Γ. The learned potential PET-MAD relaxed all 11 distinct arrangements of the added and missing atoms. It then searched for distortions from 188 shaken starts, and PBEsol relaxed its lowest 4 minima and went on from the lowest. The arrangements had two searches, of which the second and longer favoured symmetric ones, and replaced the first only if PBEsol put it 3 meV per formula unit lower. Each functional relaxed the atoms and the lattice itself, and went on downhill wherever a vibration at Γ was unstable, alone or with a strain, whose stiffness was taken from the learned potential. So only distortions with this cell's period were tried. Force constants are by central differences: along all 114 directions in PBEsol, and along the soft and polar ones (22 in r²SCAN+rVV10 and 26 in the LDA) in the others, with PBEsol's between the rest. Optical permittivities and Born charges are by perturbation theory, which VASP doesn't have for meta-GGAs. So each permittivity that is labelled r²SCAN+rVV10 has that functional's structure and forces, but PBEsol's optical part and Born charges on that structure. For fields of 1 MV/cm, the atoms are relaxed at fixed strain under the field's forces on their zero-field Born charges, with the symmetry that the field leaves. Gaps are on a finer mesh through Γ. A hybrid's is for the r²SCAN+rVV10 structure, as PBEsol's gap there plus the hybrid's change from it on a coarse mesh. The dielectric-dependent hybrid is PBE0 with its share of exact exchange set to 1 over PBEsol's mean optical permittivity there.", "definitions": "Permittivities are relative and at fixed strain, for one domain with classical ions at 0 K, and have no part from moving walls, hopping defects or carriers. a, b and c are the conventional axes of the ideal perovskite structure, as this cell deforms them. Where it shears them, values along a, b and c are along the three perpendicular directions that lie nearest to them. A mean is a third of the trace. A numerical range is for every force constant being 0.1 eV/Å² stiffer or softer, and a permittivity is given as over a value where a direction that carries a dipole is too flat to resolve. The permittivity between two fields is the change in electric displacement over the change in field, each applied to the relaxed cell. An axis's soft mode is the lowest transverse vibration that gives at least a tenth of the ions' permittivity along it, or else the one that gives most. Where several give about a tenth, a slight change in the forces can change which that is. A negative frequency is an imaginary one. A polar distortion is one that allows a polarisation which the ions on their ideal sites wouldn't, and may be only a dopant's off-centring. Shifts are from the nearest ideal sites, less the anions' mean shift. Their polarisation has no part from the electrons, and includes that of the atoms that move around a dopant or vacancy, which isn't ferroelectricity. Space groups hold within 0.012 Å, and coordinations are Hoppe's effective ones. A cell's framework is the bonds of the cations on Ti's sites, up to 1.3 times each one's mean length. The cell counts as its phase while it keeps most of the ideal framework's bonds, gains few others, and keeps roughly its shape, so it may be tilted, distorted, or rebuilt around a dopant.", "known_errors": ["Against measurements, where the first method is judged by marks that were set beforehand. In these checks alone, a cell with any polar distortion counts as having a 1/ε of 0, since none of the measured crystals is ferroelectric.", "1/ε of titanates and KTaO₃ at room temperature, in r²SCAN+rVV10, PBEsol and the LDA: 5 values are off by a mean 46%, 61% and 32%, or with signs −43%, −61% and −12% (mark 20%). That misses. Scored again afterwards, with each polar cell's own permittivity: 5 values are off by a mean 36%, 42% and 32%, or with signs −33%, −41% and −12%.", "1/ε of rutile, titanates and BaZrO₃ under 50 K, in r²SCAN+rVV10, PBEsol and the LDA: 6 values are off by a mean 32%, 49% and 31%, or with signs −27%, −49% and −2.7% (mark 20%). That misses.", "1/ε between undoped oxides or their axes, in r²SCAN+rVV10, PBEsol and the LDA: 20 changes are off by 23%, 24% and 26% of their mean size (mark 50%); the sign is right in 20, 20 and 20 of 20 (mark 80%). That passes. Scored again afterwards, with each polar cell's own permittivity: 20 changes are off by 24%, 26% and 26% of their mean size; the sign is right in 20, 19 and 20 of 20.", "1/ε with doping or alloying, in rutile, perovskites and MgO, where Al in rutile has only a sign, in r²SCAN+rVV10, PBEsol and the LDA: 7 changes are off by 132%, 122% and 136% of their mean size (mark 50%); the sign is right in 8, 5 and 7 of 10 (mark 80%). That misses. Scored again afterwards, with each polar cell's own permittivity: 7 changes are off by 62%, 72% and 63% of their mean size; the sign is right in 8, 6 and 7 of 10.", "Whether a crystal, alloy or strained film is ferroelectric when cold, in r²SCAN+rVV10, PBEsol and the LDA: it's right in 17, 15 and 17 of 19 (mark 80%). That passes.", "SrTiO₃'s permittivity between ±1 MV/cm at room temperature, from a fit that is probably extrapolated, and which of two directions in rutile a field lowers more, in r²SCAN+rVV10, PBEsol and the LDA: 1 value is off by 39%, 54% and 17%, or with signs 39%, 54% and 17% (mark 30%); the sign is right in 1, 1 and 1 of 1 (mark 100%). That misses.", "Undoped oxides' soft modes at room temperature, in r²SCAN+rVV10, PBEsol and the LDA: 11 values are off by a mean 17%, 27% and 15%, or with signs −14%, −27% and −9% (mark 15%). That misses.", "Undoped oxides' lattice constants at room temperature, in r²SCAN+rVV10, PBEsol and the LDA: 12 values are off by a mean 0.2%, 0.3% and 1.2%, or with signs −0.2%, −0.3% and −1.2% (mark 0.5%). That passes.", "Undoped oxides' optical permittivity, which for the first method is PBEsol's on its structure, in r²SCAN+rVV10, PBEsol and the LDA: 7 values are off by a mean 15%, 16% and 15%, or with signs 15%, 16% and 15% (mark 10%). That misses.", "Undoped oxides' gaps, mostly optical ones, in HSE06, the dielectric-dependent hybrid, r²SCAN+rVV10, PBEsol and the LDA: 18 values are off by a mean 8%, 6%, 29%, 42% and 40%, or with signs −2.6%, 3.0%, −29%, −42% and −40% (mark 10%); 11 changes are off by 38%, 20%, 38%, 48% and 43% of their mean size (mark 50%); the sign is right in 10, 11, 10, 9 and 10 of 11 (mark 80%). That passes.", "Undoped SrTiO₃ is slightly ferroelectric here in r²SCAN+rVV10 and PBEsol, but not in the LDA, so a change that undoes this can raise its permittivity. The real crystal isn't polar even when cold, because of its ions' quantum motion, which is left out here.", "A ferroelectric cell's permittivity is that of one frozen domain. So a dopant or strain that makes it more polar can lower it here, and yet raise it at room temperature, by bringing the Curie point nearer. No such permittivity has a check against measurements.", "A finer k-mesh moved a soft mode's force constant by up to 0.1 eV/Å² in rutile, anatase and SrTiO₃, which is about 3% of a permittivity of 100, and 30% of one of 1,000. Equivalent axes can differ by as much. Four cases were repeated whole on finer meshes, which moved their gaps by under 1%.", "In the first 63 repeats in Quantum ESPRESSO, with other potentials, PBEsol's 1/ε differed by a median 3%. Soft crystals differed more: KTaO₃'s permittivity was about 330 here and 2,500 there, and BaO's 109 and 75.", "A doped cell is one arrangement, and not an average over them. So the arrangement, and the cell's shape, can decide the sign of a change, and of a trend with the share.", "The learned potential slightly favours polar forms. Of the first 135 cells that were searched again from another seed, two ended lower, by 1 and 4 meV per formula unit. "], "doubts": ["Some of these results are doubtful; see the notes after them."], "principal_static_permittivities": {"r²SCAN+rVV10": [87.8, 128, 207], "PBEsol": [64.1, 117, 183]}, "optical_permittivity_along_a_b_c": {"PBEsol on the r²SCAN+rVV10 structure": [5.42, 5.2, 5.48], "PBEsol": [5.38, 5.16, 5.47]}, "along c (the most polarisable axis in PBEsol)": {"static_permittivity's_numerical_range": {"r²SCAN+rVV10": [151, "no upper bound"], "PBEsol": [128, "no upper bound"]}, "permittivity_between_fields_of_±1_MV_per_cm": {"r²SCAN+rVV10": 153, "PBEsol": 160}, "polarisation_gained_in_each_field_uC_per_cm2": {"r²SCAN+rVV10": [19.32, 7.58], "PBEsol": [20.76, 7.34]}, "energy_stored_in_each_field_J_per_cm3": {"r²SCAN+rVV10": [3.05, 3.06], "PBEsol": [3.1, 3.12]}}, "soft_mode_along_a_b_c_per_cm": {"r²SCAN+rVV10": [77, 74, 34], "PBEsol": [76, 81, 35]}, "its_share_of_the_ions'_permittivity": {"r²SCAN+rVV10": [0.41, 0.29, 0.2], "PBEsol": [0.51, 0.22, 0.29]}, "the_cell's_lowest_and_highest_optical_vibration_per_cm": {"PBEsol": [35, 844]}, "gap_eV": {"r²SCAN+rVV10": 2.85, "PBEsol": 2.47, "HSE06": 4.03, "dielectric-dependent hybrid": 4.17}, "dielectric-dependent_hybrid's_share_of_exact_exchange": 0.186, "space_group": {"r²SCAN+rVV10": "P1, with a polar distortion", "PBEsol": "P1, with a polar distortion", "LDA": "Pm, with a polar distortion"}, "a_b_c_A": {"r²SCAN+rVV10": [3.93, 3.958, 3.939], "PBEsol": [3.92, 3.954, 3.934]}, "angles_deg": {"r²SCAN+rVV10": [90.0, 90.0, 90.0], "PBEsol": [90.0, 90.0, 90.1]}, "volume_per_formula_unit_A3": {"r²SCAN+rVV10": 61.28, "PBEsol": 60.98}, "polarisation_of_the_ions'_shifts_by_formal_charges_uC_per_cm2": {"r²SCAN+rVV10": 6.2, "PBEsol": 7.9}, "what_explains_them_in_r²SCAN+rVV10": {"by_element": {"Sr": {"shortest_bond_A": 2.531, "coordination": 10.3, "largest_shift_A": 0.17}, "Sc": {"shortest_bond_A": 2.027, "coordination": 5.9, "largest_shift_A": 0.09}, "Ti": {"shortest_bond_A": 1.839, "coordination": 5.5, "largest_shift_A": 0.18}, "O": {"largest_shift_A": 0.56}}, "framework's_bonds": {"ideal": 46, "lost": 0, "new": 0}, "cations_on_the_sites_beside_each_anion_vacancy": ["Ti Ti"], "valence_edge": {"elements'_shares": {"O": 0.98}}, "conduction_edge": {"elements'_shares": {"Ti": 0.85, "O": 0.06, "Sc": 0.06}}}, "r²SCAN+rVV10_structure": {"cell_A": [[7.86, -0.003, -0.001], [-0.003, 7.916, 0.001], [-0.001, 0.001, 7.879]], "fractional_positions": {"Sr": "0.0155 0.9993 0.9870; 0.0146 0.0004 0.5110; 0.0058 0.5045 0.9920; 0.0069 0.5063 0.5067; 0.4913 0.0042 0.9881; 0.4910 0.0060 0.5080; 0.4897 0.4945 0.9890; 0.4881 0.4975 0.5094", "Sc": "0.2453 0.2597 0.2504; 0.7471 0.7404 0.7505", "Ti": "0.2504 0.2544 0.7499; 0.2602 0.7556 0.2463; 0.2506 0.7534 0.7468; 0.7551 0.2299 0.2449; 0.7545 0.2474 0.7437; 0.7606 0.7687 0.2496", "O": "0.2488 0.2462 0.9928; 0.9761 0.3160 0.2503; 0.2192 0.9991 0.2533; 0.2422 0.2501 0.5086; 0.9986 0.2256 0.7539; 0.2660 0.9983 0.7483; 0.2476 0.7568 0.0007; 0.9933 0.7257 0.2517; 0.2743 0.5180 0.2494; 0.2498 0.7525 0.5020; 0.0053 0.7650 0.7507; 0.2331 0.4980 0.7520; 0.7452 0.2518 0.0066; 0.5177 0.2653 0.2568; 0.7878 0.9999 0.2458; 0.7525 0.2437 0.4978; 0.4967 0.2626 0.7474; 0.7284 0.9999 0.7551; 0.7415 0.7003 0.0235; 0.5015 0.7874 0.2497; 0.7401 0.7054 0.4784; 0.4895 0.7281 0.7531; 0.7682 0.4819 0.7491"}}, "notes_on_the_results": {"doubts": ["In r²SCAN+rVV10, PBEsol and the LDA a vibration that carries a dipole is so soft that the static permittivity along c (the most polarisable axis in PBEsol) is uncertain by more than 20%.", "In r²SCAN+rVV10 and PBEsol a field of 1 MV/cm seems to switch the cell to another polarisation or form, which may even lie slightly lower, so the permittivity between the fields includes that jump, and may not be reversible.", "In r²SCAN+rVV10, PBEsol and the LDA the cell is polar, so its permittivity may be a frozen ferroelectric's, and far from that at room temperature.", "In the LDA a vibration is so flat that the space group, and the directions of any tilts or polarisation, aren't settled."]}, "run_times": ["a search with the learned potential PET-MAD (39 atoms): 297 s on 16 vCPUs (Intel Xeon).", "a search with the learned potential PET-MAD (39 atoms): 488 s on 32 vCPUs (AMD EPYC).", "PBEsol relaxation in VASP, 5 runs (39 atoms): 601 to 868 s each on 32 vCPUs (AMD EPYC).", "PBEsol forces on displaced atoms in VASP, 13 runs (39 atoms): 1,100 to 3,166 s each on 32 vCPUs (AMD EPYC, Intel Xeon).", "r²SCAN+rVV10 relaxation in VASP, 2 runs (39 atoms): 1,209 to 1,615 s each on 32 vCPUs (AMD EPYC, Intel Xeon).", "PBEsol permittivity and Born charges by perturbation theory in VASP, 2 runs (39 atoms): 1,443 to 2,331 s each on 32 vCPUs (AMD EPYC).", "r²SCAN+rVV10 forces on displaced atoms in VASP, 9 runs (39 atoms): 719 to 1,468 s each on 32 vCPUs (AMD EPYC, Intel Xeon).", "r²SCAN+rVV10 relaxation under constant forces in VASP, 8 runs (39 atoms): 803 to 2,602 s each on 32 vCPUs (AMD EPYC, Intel Xeon).", "r²SCAN+rVV10 levels on a fine mesh in VASP (39 atoms): 1,008 s on 32 vCPUs (AMD EPYC).", "PBEsol relaxation under constant forces in VASP, 3 runs (39 atoms): 423 to 1,212 s each on 32 vCPUs (AMD EPYC, Intel Xeon).", "PBEsol levels on a fine mesh in VASP, 2 runs (39 atoms): 570 to 801 s each on 32 vCPUs (AMD EPYC).", "LDA relaxation in VASP (39 atoms): 1,180 s on 32 vCPUs (AMD EPYC).", "LDA forces on displaced atoms in VASP, 4 runs (39 atoms): 316 to 1,278 s each on 32 vCPUs (AMD EPYC).", "LDA permittivity and Born charges by perturbation theory in VASP (39 atoms): 1,423 s on 32 vCPUs (AMD EPYC).", "LDA relaxation under constant forces in VASP (39 atoms): 486 s on 32 vCPUs (Intel Xeon).", "LDA levels on a fine mesh in VASP (39 atoms): 395 s on 32 vCPUs (Intel Xeon).", "HSE06 single point in VASP (39 atoms): 744 s on 32 vCPUs (Intel Xeon).", "dielectric-dependent hybrid single point in VASP (39 atoms): 1,021 s on 32 vCPUs (AMD EPYC)."]}